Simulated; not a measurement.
{"formula": "C6H4AgN3O3", "space_group": "P-1", "property": "band gap", "method": {"name": "HSE06, without phonons or spin–orbit coupling, but for the values that name the coupling", "program": "dft", "known_error": "In our tests on 80 compounds of Cu or Ag, HSE06 missed the measured gap by 0.35 eV on average, and was usually too narrow."}, "notes": ["HSE06's band edges were sought on its k-mesh, at points where the ground state's bands lie at or near their edges, and where its own levels pointed to a narrower gap. So a place that symmetry doesn't fix is usually taken from those bands, and is only rough.", "Coordinates of k are in the reciprocal axes of the conventional cell."], "values": {"band_gap_eV": 3.27, "gap_type": "indirect", "valence_top_at": "near k = (0.29, 0.08, 0.3)", "conduction_bottom_at": "zone-boundary point k = (0, 0, 0.5)", "least_direct_gap_eV": 3.37, "least_direct_gap_at": "near k = (0.12, 0, 0.5)", "band_gap_with_spin_orbit_eV": 3.25}, "structure": {"cell": {"a": 4.945, "b": 6.218, "c": 10.696, "alpha": 85.33, "beta": 87.12, "gamma": 85.49}, "sites": [["Ag", "2i", 0.1689, 0.1727, 0.0357], ["C", "2i", 0.1413, 0.7695, 0.7005], ["C", "2i", 0.2721, 0.676, 0.142], ["C", "2i", 0.3102, 0.8228, 0.7915], ["C", "2i", 0.394, 0.4501, 0.684], ["C", "2i", 0.4595, 0.2575, 0.6096], ["C", "2i", 0.4562, 0.5093, 0.2134], ["O", "2i", 0.0483, 0.6193, 0.112], ["O", "2i", 0.3173, 0.8478, 0.3834], ["O", "2i", 0.3733, 0.853, 0.1108], ["N", "2i", 0.1905, 0.5877, 0.644], ["N", "2i", 0.2664, 0.2147, 0.535], ["N", "2i", 0.4911, 0.3167, 0.1653], ["H", "2i", 0.0295, 0.1203, 0.3276], ["H", "2i", 0.0856, 0.3031, 0.5356], ["H", "2i", 0.293, 0.9817, 0.8273], ["H", "2i", 0.2924, 0.0837, 0.4824]], "relaxed_in": "r²SCAN+rVV10", "starting_structure": "a measured one from the Crystallography Open Database"}, "ground_state": {"method": "r²SCAN+rVV10", "program": "dft", "energy_above_hull_meV_per_atom": 225, "band_gap_eV": 2.12, "magnetic_order": "none"}, "notes_on_the_results": {"notes": ["The gap with spin–orbit coupling is HSE06's, less the 0.02 eV that the coupling takes from the gap in r²SCAN on this structure.", "The remaining notes are on the crystal's structure and ground state.", "Its volume ends 5% smaller than in the measured structure from which it began. The calculation leaves out thermal and zero-point expansion."]}, "run_times": {"this_property": ["HSE06 single point with band energies (34 atoms, 32 k-points, bands at 8 k-points): 49 s on 16 vCPUs (AMD EPYC).", "r²SCAN single point, 2 runs (34 atoms): 8 s (32 k-points) and 15 s (120 k-points) on 16 vCPUs (AMD EPYC).", "r²SCAN single point with band energies, 3 runs (34 atoms, 32 k-points): from 9 s (bands at 45 k-points) to 19 s (bands at 140 k-points) on 16 vCPUs (AMD EPYC), summing to 43 s.", "r²SCAN+SOC single point with band energies (34 atoms, 32 k-points, with a search for the band edges over many further k-points): 25 s on 16 vCPUs (AMD EPYC).", "Together these used 37 vCPU-minutes.", "Of these, the runs added for a study of the band edges with spin–orbit coupling (methods run: r²SCAN, r²SCAN+SOC) used 24 vCPU-minutes.", "A calculation may also rest on runs that weren't added for it."]}}